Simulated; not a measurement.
{"formula": "Er2Co(SO4)2(TeO3)2", "space_group": "P-1", "property": "magnetic ordering temperature, exchange couplings and magnons", "method": {"name": "r²SCAN+U (U = 2.3 eV on Co) fit to collinear orders' energies, with a classical Monte Carlo", "program": "Our DFT code and UppASD 6.0.2", "known_error": "On oxides and fluorides with a U it was mostly too low, and came within a quarter of the measured ordering temperature for 7 of 9 in our first test but only 1 of 11 in a second, where it gave 0.1 to 2 times the measured one, and it was far too high for a ferromagnetic iodide."}, "notes": ["These values belong to the calculated collinear order, which may well not be the real one, and another order would have others.", "The couplings are from the energies of collinear orders, with the relaxed crystal held. 14 runs were made, in cells of up to 42 atoms. The k-meshes have 18 to 27 points.", "The model leaves out anisotropy, which can hold a collinear order against a small gain.", "The Curie–Weiss temperature is much rougher than an ordering temperature, and can have the wrong sign where couplings compete.", "A coupling's neighbours are the number of such pairs that an atom of its first site has, on average.", "With the same couplings, quantum spins S would have mean-field and Curie–Weiss temperatures (S + 1)/S times as large as these classical ones.", "With a U the couplings and magnons may still be too strong. Classical spins order too low, which can hide that in the temperature.", "The values leave out spin–orbit coupling.", "The remaining notes are on the crystal's structure and ground state.", "Er is calculated as trivalent, with its 4f electrons held in the core, so their moment and levels are left out. Its PAW file is pslibrary's, regenerated with an added f projector that was set by agreement with VASP.", "VASP's runs for spin–orbit coupling didn't start from the ground state's filling of the orbitals, and with a U they may have ended in others.", "In our tests on oxides, the gap in r²SCAN with a U missed measured ones by 0.5 eV on average, and was about as often too wide as too narrow.", "The ground state's values with spin–orbit coupling are our DFT code's without it, plus the changes that VASP finds in r²SCAN+U, since our DFT code can't add it with our PAW files that hold 4f electrons in the core.", "r²SCAN+U can choose the wrong magnetic order, or give one to a crystal that really has none."], "caution": "Some of these results are doubtful; see the notes after them.", "structure": {"cell": {"a": 5.228, "b": 7.756, "c": 8.041, "alpha": 64.59, "beta": 72.86, "gamma": 85.71}, "sites": [["Er", "2i", 0.0779, 0.2517, 0.5186], ["Co", "1a", 0, 0, 0], ["Te", "2i", 0.4856, 0.7243, 0.1637], ["S", "2i", 0.2369, 0.7555, 0.7469], ["O", "2i", 0.0978, 0.5939, 0.7522], ["O", "2i", 0.1331, 0.7735, 0.9295], ["O", "2i", 0.179, 0.9269, 0.5849], ["O", "2i", 0.2474, 0.5585, 0.3983], ["O", "2i", 0.2516, 0.9215, 0.1723], ["O", "2i", 0.2746, 0.1957, 0.7458], ["O", "2i", 0.4728, 0.2692, 0.2893]], "relaxed_in": "r²SCAN+U (U = 2.3 eV on Co)", "starting_structure": "a calculated one from the Materials Project"}, "values": {"curie_temperature_without_4f_moments_K": null, "mean_field_temperature_without_4f_moments_K": null, "curie_weiss_temperature_without_4f_moments_K": -1.8, "model_keeps_the_order": false, "magnon_bandwidth_meV": null, "mean_spins_with_what_they_induce_μB": {"Co": 3.0}, "chief_couplings": [{"pair": "Co–Co", "distance_Å": 5.23, "neighbours": 2, "J_meV": -0.23}, {"pair": "Co–Co", "distance_Å": 7.76, "neighbours": 2, "J_meV": 0.0}, {"pair": "Co–Co", "distance_Å": 8.04, "neighbours": 2, "J_meV": 0.0}, {"pair": "Co–Co", "distance_Å": 8.2, "neighbours": 2, "J_meV": 0.0}, {"pair": "Co–Co", "distance_Å": 8.44, "neighbours": 2, "J_meV": 0.0}, {"pair": "Co–Co", "distance_Å": 8.94, "neighbours": 2, "J_meV": 0.0}, {"pair": "Co–Co", "distance_Å": 9.02, "neighbours": 2, "J_meV": 0.0}]}, "ground_state": {"method": "r²SCAN+U", "program": "our DFT code", "energy_above_hull_meV_per_atom": 0, "magnetic_order_without_4f_moments": "ferromagnetic", "kind_of_order_is_decided_in_this_method": false}, "notes_on_the_results": {"notes": ["They are fitted to E = −Σ J e·e over pairs of unit vectors, so a positive J favours parallel spins. There are 7 couplings, out to 9.0 Å, which take in those of longer bonds. They have as many terms as there are energies, so nothing tests the fit. The 4f spins of Er are left out, since those electrons are held in the core. So these results are for the other spins alone. In the real crystal the 4f spins couple to those, which can change the order, its temperature and its magnons, most where the other spins' own couplings are weak. One of the orders lies 0.47 meV per spin below the calculated order.", "All of one atom's couplings add up to: Co −0.47 meV.", "Cooled in UppASD, the model ends in another collinear order, 0.47 meV per spin below this order. In that state the Co–Co pairs at 5.23 Å that are parallel in this order have a mean cosine of −1.00, and the Co–Co pairs at 8.04 Å that are parallel in this order have a mean cosine of −0.99.", "In a classical Monte Carlo (UppASD) the cooled state orders at 0.16 K, against 1.8 K in mean field. Since that state isn't the collinear order that was calculated, neither of its temperatures is given as a value. Its couplings of over a twentieth of the strongest join the spins only into chains. The Monte Carlo's figure then rests on what little holds the order together, and on the shape of the sample that was simulated, so it isn't given as a value. Whether and where the real crystal orders would also depend on quantum fluctuations and on the anisotropy, which is left out.", "The remaining notes are on the crystal's structure and ground state.", "The magnetic order is undecided, since the lowest states are too close to rank with confidence."]}, "run_times": {"this_property": ["Our DFT code, r²SCAN+U single point, 14 runs (42 atoms, spin-polarised): from 21 s (24 k-points) to 33 s (3×3×3 k-mesh) on 16 vCPUs (AMD EPYC), summing to 6.0 min.", "UppASD, classical Heisenberg Monte Carlo temperature scan with the model's ground state (1 spin and 7 couplings per cell, supercells of some thousands of spins): 32 s on 16 vCPUs (AMD EPYC).", "Together these used 1.7 vCPU-hours."]}}